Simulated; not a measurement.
{"material": "amorphous SiO₂/largely crystalline HfO₂ with an oxide layer of 75% Po and 25% La", "family": "dipole layers between amorphous silica and largely crystalline hafnia", "design": {"dopant": "La", "codopant": "Po", "share": 75}, "added_cations_1e14_per_cm2": {"La": 1.81, "Po": 5.44}, "method": "Learned potentials made this structure. NEP89 quenched the two films, and PET-MAD relaxed them, and then, with every mass set to 25 u, melted the middle of the stack at 5000 K, held it at 3200 K for 4.5 ps, cooled it to 1400 K in 9 ps and then to 100 K, and relaxed it. r²SCAN at 500 eV (PAW, Γ point, dipole correction) then relaxed it for up to 12 steps, towards 0.12 eV/Å. Atoms tagged 0 stayed where the potentials put them, and those tagged 2 moved as one body. The undoped stacks' and crystalline oxides' values were calculated beforehand in the DFT code, with the same PAW files. A threshold shift is the vacuum step of a blank, which is the same stack with a layer of HfO₂, less this stack's.", "check_against_measurements": "This method missed its check: for six elements, differences between mean shifts were 0.32 V off, where 0.25 was allowed and predicting no change gives 0.44. That supports a large change's direction, and not its size. The other quantities are unchecked. No measured shift was compared for Po.", "limits": "There is no silicon channel, gate metal or fixed charge, and the layer was put at the interface by hand. The potentials have no explicit long-range electrostatics. PET-MAD's energies favour large dipoles more than r²SCAN's do, so it probably exaggerates differences between layers. The slab's free faces can set its gap. The melt's height is fixed by an assumed volume for each oxide, which the added thickness mostly repeats.", "note": "This is one small glass. Its step scatters from glass to glass by 0.6 to 1.2 V, depending on the layer, so only the mean of many is a prediction. A state's shares are as the DFT code divides it among the atoms, and another division would give other shares.", "zero_of_the_shifts": "The blank only adds HfO₂ to HfO₂, which should shift nothing, yet its vacuum step lies 0.26 ± 0.05 V from that of the stack with no layer, for an unknown cause. So the zero of these shifts is unsure by about that much, and those from the blank were mostly more negative than the measured ones.", "threshold_shift_of_all_cells_V": {"mean": -0.697, "standard_error": 0.066, "cells": 127, "mean_from_the_stack_with_no_layer": -0.438}, "r2SCAN": {"vacuum_step_hafnia_less_silica_eV": -1.479, "slab_gap_eV": 3.425, "highest_filled_state_shares": {"O": 0.83, "Si": 0.02, "Hf": 0.0, "La": 0.02, "Po": 0.12}, "lowest_empty_state_shares": {"O": 0.48, "Si": 0.01, "Hf": 0.02, "La": 0.01, "Po": 0.47}, "threshold_shift_V": 0.19, "largest_force_left_eV_per_angstrom": 0.182, "dopants": {"La": {"effective_coordination_number": 4.86, "oxygen_bond_angstrom": 2.407, "share_of_its_oxygens_on_Si": 0.11, "share_of_its_oxygens_on_Hf": 0.44}, "Po": {"effective_coordination_number": 3.82, "oxygen_bond_angstrom": 2.091, "share_of_its_oxygens_on_Si": 0.25, "share_of_its_oxygens_on_Hf": 0.4}}, "Si_O_Si_bridges": 45, "oxygens_on_one_Si": 6, "O_O_bonds": 0}, "structure_from_the_learned_potentials": {"cell_angstrom": [10.5, 10.5, 29.0], "elements": "O O O Si O Si Si Si Si O O O Si O O Si O O Si O Si O O Si O Si O Si O Si O O O O O Si O O Si O Si O O O O O O Si O O O O O O O Si O Si Si Si Si O Si O O O O O Si O O O O Hf O Hf Hf O O O O O O O O O Hf Hf O O O Hf O Hf O O O O Hf O Hf O O O Hf O Hf Hf O O O O Hf Hf Hf O Hf Hf O Hf O O O Hf Hf Hf O O O Hf O Hf O O O O O O O O Hf O O O O O La O Po La O O Po O O O Po O O Po O Po Po O O O O", "tags": "10100111100101111100001100001000111111010101001000010001111010110101010022122122122221112121112222212211211121221221111211112212122111212111122211111111111111111111111", "positions_angstrom": [[2.771, 5.049, 10.133], [8.64, 5.703, 7.286], [2.157, 9.766, 8.831], [5.654, 4.928, 6.477], [6.681, 10.021, 8.586], [5.904, 0.9, 8.858], [0.48, 3.559, 12.925], [4.001, 4.92, 11.234], [1.607, 4.784, 9.024], [6.353, 4.644, 7.923], [8.553, 8.902, 7.168], [1.51, 2.773, 11.941], [1.719, 0.686, 8.267], [7.993, 0.502, 11.986], [9.321, 8.768, 11.692], [9.204, 10.32, 11.169], [4.514, 0.513, 9.639], [0.072, 0.589, 11.541], [2.967, 1.622, 5.698], [2.766, 3.223, 5.387], [8.082, 9.222, 8.666], [2.188, 3.916, 7.756], [7.974, 7.875, 9.589], [1.421, 1.368, 11.145], [8.873, 7.211, 5.139], [7.969, 4.474, 8.133], [9.904, 9.843, 5.127], [2.728, 4.519, 6.341], [9.661, 4.01, 12.043], [0.227, 0.651, 5.668], [0.451, 7.987, 6.509], [4.494, 1.259, 5.205], [6.875, 3.171, 12.361], [9.058, 10.221, 9.542], [8.303, 4.442, 9.704], [2.972, 8.41, 9.014], [1.47, 1.626, 9.546], [7.587, 6.798, 12.042], [8.563, 2.838, 5.745], [2.676, 0.448, 11.588], [8.208, 5.837, 5.716], [6.636, 1.926, 9.887], [2.876, 1.287, 7.292], [5.037, 1.47, 11.97], [8.455, 3.114, 7.359], [5.592, 3.574, 5.611], [0.029, 2.468, 14.026], [9.53, 8.482, 5.955], [0.432, 0.506, 7.284], [6.58, 5.996, 5.668], [1.726, 0.815, 5.006], [2.591, 7.897, 10.538], [4.114, 5.325, 6.602], [0.811, 6.047, 8.295], [7.326, 1.817, 5.33], [8.65, 7.436, 11.021], [4.634, 9.244, 11.746], [4.237, 0.26, 11.232], [4.217, 7.894, 10.894], [1.43, 6.865, 7.043], [5.927, 2.642, 11.171], [1.761, 5.754, 5.892], [9.645, 4.727, 10.574], [0.37, 4.072, 9.767], [8.563, 4.352, 5.06], [3.785, 4.374, 12.721], [5.712, 1.647, 7.444], [4.585, 8.269, 9.322], [5.797, 2.002, 5.873], [1.183, 4.832, 13.635], [2.737, 7.598, 7.673], [9.898, 2.016, 5.364], [8.254, 3.07, 22.18], [9.728, 10.069, 23.565], [7.269, 0.103, 14.73], [9.729, 3.069, 23.565], [1.89, 8.319, 22.462], [6.951, 8.237, 20.313], [0.523, 4.817, 23.933], [3.003, 6.569, 22.177], [4.23, 6.775, 18.122], [5.724, 6.571, 21.983], [8.582, 1.32, 23.994], [3.331, 4.819, 23.991], [8.252, 6.572, 22.181], [6.401, 1.314, 20.233], [5.625, 3.183, 19.828], [8.149, 8.156, 18.397], [0.523, 8.32, 23.936], [9.5, 3.41, 18.036], [5.723, 10.069, 21.984], [2.88, 8.431, 18.783], [1.734, 6.566, 18.411], [0.282, 6.545, 19.817], [0.477, 3.068, 21.977], [5.771, 1.318, 23.94], [3.005, 3.069, 22.177], [8.583, 8.321, 23.994], [4.477, 3.068, 23.567], [1.74, 1.416, 16.329], [7.14, 1.32, 22.469], [3.33, 1.32, 23.99], [0.085, 7.743, 14.395], [6.792, 9.744, 18.236], [7.142, 4.82, 22.467], [8.937, 8.996, 16.745], [5.549, 6.592, 19.814], [0.246, 10.21, 19.922], [0.474, 10.068, 21.978], [6.911, 4.853, 20.34], [0.475, 6.57, 21.978], [8.584, 4.822, 23.993], [4.214, 6.77, 16.047], [7.138, 8.32, 22.47], [1.892, 4.817, 22.462], [1.699, 1.386, 20.254], [2.925, 4.794, 18.56], [2.68, 1.294, 18.207], [1.563, 3.165, 18.269], [4.474, 10.068, 23.568], [5.599, 5.632, 15.12], [9.158, 5.194, 14.957], [4.389, 4.915, 19.953], [8.217, 4.833, 18.675], [1.891, 1.319, 22.461], [9.728, 6.57, 23.565], [7.564, 7.61, 14.763], [5.772, 4.818, 23.938], [1.614, 4.814, 20.292], [4.475, 6.568, 23.568], [5.726, 3.068, 21.983], [5.662, 9.915, 19.884], [2.953, 8.631, 16.729], [9.621, 8.508, 19.717], [3.33, 8.319, 23.989], [2.694, 6.752, 14.803], [0.522, 1.32, 23.933], [1.472, 10.039, 18.385], [1.591, 8.289, 20.371], [6.766, 3.384, 18.203], [0.19, 3.048, 19.808], [3.002, 10.069, 22.178], [8.251, 10.07, 22.181], [5.77, 8.319, 23.943], [5.049, 8.535, 15.283], [9.577, 4.794, 20.185], [7.002, 1.283, 17.007], [9.629, 1.298, 19.73], [0.772, 6.092, 15.238], [4.348, 3.603, 14.705], [9.805, 6.322, 10.76], [4.035, 2.732, 18.709], [7.479, 5.758, 13.925], [3.388, 4.778, 16.572], [4.39, 8.23, 20.165], [6.917, 6.512, 18.281], [8.913, 9.101, 14.753], [9.437, 6.448, 18.234], [9.17, 1.429, 16.042], [0.165, 2.742, 16.182], [4.658, 6.44, 11.4], [7.928, 1.841, 13.705], [3.602, 9.904, 15.302], [6.454, 2.617, 15.024], [3.942, 10.338, 18.959], [5.053, 3.86, 10.561], [4.346, 0.849, 16.506]]}, "structure_after_r2SCAN": {"cell_angstrom": [10.5, 10.5, 29.0], "elements": "O O O Si O Si Si Si Si O O O Si O O Si O O Si O Si O O Si O Si O Si O Si O O O O O Si O O Si O Si O O O O O O Si O O O O O O O Si O Si Si Si Si O Si O O O O O Si O O O O Hf O Hf Hf O O O O O O O O O Hf Hf O O O Hf O Hf O O O O Hf O Hf O O O Hf O Hf Hf O O O O Hf Hf Hf O Hf Hf O Hf O O O Hf Hf Hf O O O Hf O Hf O O O O O O O O Hf O O O O O La O Po La O O Po O O O Po O O Po O Po Po O O O O", "tags": "10100111100101111100001100001000111111010101001000010001111010110101010022122122122221112121112222212211211121221221111211112212122111212111122211111111111111111111111", "positions_angstrom": [[2.738, 5.145, 10.062], [8.64, 5.703, 7.286], [2.164, 9.769, 8.836], [5.654, 4.928, 6.477], [6.681, 10.021, 8.586], [5.937, 0.918, 8.845], [0.125, 3.284, 12.946], [3.938, 4.949, 11.144], [1.583, 4.783, 8.995], [6.353, 4.644, 7.923], [8.553, 8.902, 7.168], [1.333, 2.588, 12.104], [1.719, 0.686, 8.267], [8.058, 0.448, 11.94], [9.306, 8.694, 11.673], [9.245, 10.231, 11.15], [4.554, 0.545, 9.647], [0.196, 0.341, 11.502], [2.967, 1.622, 5.698], [2.766, 3.223, 5.387], [8.082, 9.222, 8.666], [2.188, 3.916, 7.756], [7.921, 7.876, 9.595], [1.449, 1.265, 11.169], [8.873, 7.211, 5.139], [7.969, 4.474, 8.133], [9.904, 9.843, 5.127], [2.728, 4.519, 6.341], [9.584, 4.038, 11.983], [0.227, 0.651, 5.668], [0.451, 7.987, 6.509], [4.494, 1.259, 5.205], [6.902, 3.384, 12.195], [9.099, 10.184, 9.517], [8.285, 4.438, 9.694], [2.985, 8.417, 9.007], [1.51, 1.605, 9.585], [7.576, 6.791, 12.106], [8.563, 2.838, 5.745], [2.812, 0.525, 11.666], [8.208, 5.837, 5.716], [6.677, 1.992, 9.818], [2.876, 1.287, 7.292], [5.23, 1.485, 11.938], [8.455, 3.114, 7.359], [5.592, 3.574, 5.611], [-0.684, 2.183, 13.815], [9.53, 8.482, 5.955], [0.432, 0.506, 7.284], [6.58, 5.996, 5.668], [1.726, 0.815, 5.006], [2.635, 7.943, 10.557], [4.114, 5.325, 6.602], [0.811, 6.047, 8.295], [7.326, 1.817, 5.33], [8.598, 7.391, 11.021], [4.717, 9.254, 11.725], [4.354, 0.289, 11.237], [4.264, 7.914, 10.87], [1.43, 6.865, 7.043], [5.964, 2.757, 11.068], [1.761, 5.754, 5.892], [9.636, 4.727, 10.535], [0.374, 4.054, 9.76], [8.563, 4.352, 5.06], [3.584, 4.388, 12.581], [5.712, 1.647, 7.444], [4.606, 8.276, 9.296], [5.797, 2.002, 5.873], [0.856, 4.281, 14.012], [2.737, 7.598, 7.673], [9.898, 2.016, 5.364], [7.418, 2.954, 21.918], [8.892, 9.953, 23.302], [6.618, -0.168, 14.493], [8.894, 2.953, 23.302], [1.054, 8.203, 22.199], [6.123, 8.118, 20.044], [-0.312, 4.701, 23.67], [2.168, 6.453, 21.915], [3.441, 6.69, 17.914], [4.889, 6.455, 21.721], [7.747, 1.204, 23.731], [2.495, 4.703, 23.729], [7.416, 6.456, 21.918], [5.554, 1.19, 19.94], [4.804, 3.067, 19.559], [7.336, 8.028, 18.095], [-0.313, 8.204, 23.673], [8.693, 3.274, 17.794], [4.888, 9.954, 21.721], [2.064, 8.327, 18.519], [0.903, 6.446, 18.131], [-0.548, 6.438, 19.551], [-0.359, 2.952, 21.714], [4.936, 1.203, 23.678], [2.17, 2.954, 21.914], [7.747, 8.206, 23.731], [3.642, 2.952, 23.305], [0.807, 1.299, 16.196], [6.305, 1.205, 22.206], [2.494, 1.204, 23.728], [-0.568, 7.436, 14.233], [5.952, 9.584, 17.951], [6.306, 4.704, 22.204], [8.23, 8.91, 16.52], [4.738, 6.491, 19.573], [-0.602, 10.07, 19.674], [-0.362, 9.952, 21.715], [6.09, 4.735, 20.066], [-0.361, 6.454, 21.716], [7.748, 4.706, 23.73], [3.67, 6.584, 15.877], [6.303, 8.205, 22.208], [1.057, 4.702, 22.199], [0.881, 1.272, 19.982], [2.104, 4.668, 18.351], [1.799, 1.175, 18.0], [0.735, 3.096, 18.05], [3.638, 9.953, 23.305], [4.94, 5.333, 15.057], [8.365, 4.74, 14.767], [3.576, 4.796, 19.71], [7.384, 4.716, 18.4], [1.056, 1.204, 22.198], [8.892, 6.454, 23.302], [6.892, 7.263, 14.817], [4.936, 4.703, 23.675], [0.784, 4.728, 20.046], [3.639, 6.452, 23.305], [4.891, 2.953, 21.72], [4.835, 9.789, 19.614], [2.08, 8.5, 16.467], [8.778, 8.388, 19.444], [2.494, 8.203, 23.727], [2.154, 6.672, 14.541], [-0.313, 1.204, 23.67], [0.645, 9.906, 18.159], [0.755, 8.16, 20.102], [5.938, 3.262, 17.932], [-0.654, 2.942, 19.572], [2.166, 9.954, 21.915], [7.416, 9.954, 21.918], [4.935, 8.203, 23.68], [4.363, 8.409, 15.166], [8.74, 4.686, 19.921], [6.058, 1.122, 16.725], [8.813, 1.186, 19.52], [0.365, 6.014, 15.186], [3.568, 3.416, 14.578], [9.775, 6.316, 10.707], [3.218, 2.609, 18.426], [6.85, 5.5, 13.717], [2.559, 4.733, 16.368], [3.552, 8.138, 19.928], [6.082, 6.395, 17.998], [8.131, 8.801, 14.53], [8.618, 6.32, 17.962], [8.285, 1.424, 15.788], [-0.677, 2.697, 15.982], [4.675, 6.436, 11.365], [7.378, 1.66, 13.66], [2.819, 9.641, 15.018], [5.688, 2.417, 14.762], [3.157, 10.23, 18.605], [4.951, 3.86, 10.459], [3.517, 0.737, 16.032]]}, "run_times": ["melt and quench of 2 cells with the learned potential PET-MAD, 64 runs (167 atoms): 2,121 to 5,614 s each on 4 vCPUs (AMD EPYC, Intel Xeon).", "r²SCAN relaxation, 128 runs (167 atoms): 525 to 2,650 s each on 16 vCPUs (AMD EPYC, Intel Xeon).", "HSE06 single point, 4 runs (167 atoms): 605 to 1,013 s each on 16 vCPUs (AMD EPYC)."]}